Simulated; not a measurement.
{"defect": "a vacancy of O", "passivant": "2 H", "place": "3.0 Å into the orthorhombic Hf₀.₅Zr₀.₅O₂ from interface 1, orthorhombic Hf₀.₅Zr₀.₅O₂(100) under amorphous SiO₂", "stack": "orthorhombic Hf₀.₅Zr₀.₅O₂(100) on amorphous SiO₂", "series": ["the passivants of one O vacancy (at O98, a vacancy of O) in a stack of orthorhombic Hf₀.₅Zr₀.₅O₂(100) on amorphous SiO₂, by the passivant", "2 H at the O vacancy of orthorhombic Hf₀.₅Zr₀.₅O₂ in a stack of orthorhombic Hf₀.₅Zr₀.₅O₂(100) on amorphous SiO₂, by its depth at interface 1, orthorhombic Hf₀.₅Zr₀.₅O₂(100) under amorphous SiO₂"], "model": "The clean cell has 261 atoms and is 11.3 × 11.3 Å in the plane. It repeats 13 Å of orthorhombic Hf₀.₅Zr₀.₅O₂ and 13 Å of amorphous SiO₂, with no vacuum. The periodic stack has 13 Å of orthorhombic Hf₀.₅Zr₀.₅O₂(100), at its own lattice, and 13 Å of amorphous SiO₂, with two abrupt interfaces and no hydrogen. The crystal's longest axis is normal to the interfaces, so it is polarised along them, and not across them. The glass was melted and quenched between the crystal's faces, with springs to keep the crystal whole, on the learned potential NEP89, and then annealed on the learned potential PET-MAD, while a restraint kept the layers from polarising along the normal. This one was chosen from 8 that r²SCAN relaxed, by their energies, gaps, built-in fields and odd coordinations. It was made with Hf, of which Zr then replaced half, in an ordered pattern. r²SCAN aged it by keeping whichever of 252 local disturbances lowered it, and relaxed its atoms and its period. It is one model of many possible local structures.", "method": "Plane-wave PAW DFT in our DFT code, with waves that fade out about a cutoff of 510 eV and end at 561, the one k-point (¼, ¼, ¼) and 0.01 eV of Gaussian smearing. The meta-GGA r²SCAN and the screened hybrid HSE06 each relaxed all the atoms, at a fixed lattice. The learned potential PET-MAD, which knows no charge, relaxed 40 starts of the bare defect and 102 with the passivant, and proposed their forms. Rough neutral single points, and then the relaxed states' orbitals, suggested which charges could be stable with the Fermi level between about -0.3 and 5.8 eV on HSE06's scale below. No charge past ±4 was tried, nor past ±2 in a cell that differs from the clean one only by an O atom or an added H. r²SCAN relaxed the likeliest forms, and any that were built by rule, with the charge +2, +1, 0, −1 or −2 when bare and +4, +3, +2, +1, 0, −1, −2 or −3 with the passivant. In each charge that the bare defect or the passivated one held, it also relaxed any new form among the lowest two that another learned potential found from those forms and 32 or more distortions. For the bare and the passivated defect that search had two rounds, whose starts and forms are counted together, repeats included. The second had more and other distortions, and handed up to twice as many forms to r²SCAN. HSE06 relaxed the lowest of them, and further starts. Each charge's lowest state was then solved again with a free spin and a search for lower electronic states. A charge counts only if it stays at the defect, and its periodic images are removed by this study's own solution of Komsa and Pasquarello's model for layered dielectrics. The single points are only of the charges that HSE06 holds. So small a cell can't show a shallow level. A layer's band edges are calculated apart, in the same functional on a k-mesh, and lined up by the potential at its inner atoms. They are the bulk material's, and lack a thin layer's confinement, though a monolayer's are those of the lone sheet. A crystal's have r²SCAN's shift from spin–orbit coupling, which nothing else has, and a glass's lie in the tails of its bands. No energy has vibrations or temperature.", "known_errors": "Against 10 measured activation energies of H₂'s reaction with dangling bonds and of the H's loss, with zero-point terms, HSE06 was 0.35 eV off on average (16% of their size). That missed our marks, but beat predicting no change between like cases. The others' mean misses were: HISS 0.36 eV (17%), r²SCAN 0.39 eV (18%). At the Si and Ge of a channel, its barriers counted from H₂ in the gas were on average 0.33 eV too low (21%), and its energies to free an H atom 0.48 eV too high (18%). Some of the measured barriers count from H₂ dissolved in the oxide, which could move that first error by 0.1 eV (6%) either way. Those are all in Si, SiGe, SiC or SiO₂, and no other material's, passivant's or step's energy was checked. r²SCAN's anharmonic X–H stretches were on average 2.6% from 12 measured ones, some of them on free surfaces. That failed our check, as it did no better between like cases than predicting no change. Against 10 measured levels of dangling bonds at Si and SiC under SiO₂, HSE06 was 0.58 eV off on average (28% of the gap). That failed our check, as it did no better between like cases than predicting no change. On Si its +1/0 levels were on average 0.31 eV too low (28%), and its 0/−1 levels 0.13 eV too high (12%). On SiC those of a C adatom over a second-layer C, which may not be the measured centre, were 2.01 eV too high (62%). Against 46 measured levels of main-group defects in bulk crystals, placed in the middle of such stacks' channels, HSE06 gave a value for 43, and was 0.13 eV off on average (7% of the gap). That missed our marks, but beat predicting no change between like cases. Against 24 measured levels of transition metals placed likewise, HSE06 was 0.18 eV off on average (13% of the gap). That passed our check. Against 9 measured levels in insulators, which are less surely assigned, HSE06 gave a value for 7, and was 0.54 eV off on average (8% of the insulator's calculated gap), mostly too low. That missed our marks, but beat predicting no change between like cases. Against 36 measured valence offsets at insulators, HSE06 was 0.73 eV off on average (36% of their size), mostly too low. That missed our marks, but beat predicting no change between like cases. HSE06's isotropic hyperfine couplings were a median of 22% from 9 measured ones. That missed our marks, but beat predicting no change between like cases. A 4×4 k-mesh moved r²SCAN's formation energies of seven defects by up to 0.03 eV (about 1%) in a stack on Si that is 12 Å wide, and a Si vacancy's by 0.18 eV (about 5%) in one of 11 Å. The search for forms had one round unless the method says two, and it can miss a lower one, above all in a glass. After one round, a harder search put some charge over 0.1 eV lower in r²SCAN in 18 of 70 random defects, by 0.55 eV on average (19% of those formation energies) and up to 1.3. After two, a third round did so in 8 of 50 others, by 0.47 eV on average (23% of those formation energies) and up to 1.0. A state with fewer than two unpaired electrons had our DFT code's light search for lower electronic states, and its standard one lowered none of 180 such states. In 139 defects, VASP's r²SCAN levels on the same structures differed by 0.02 eV on average (0.8% of the first layer's HSE06 gap). In 73 cases drawn at random, a wider search from another seed found a passivated form over 0.1 eV lower in r²SCAN for 21, by up to 3.44 eV (74% of its binding energy). In 69 cases, VASP's r²SCAN binding energy on the same structures differed by 0.03 eV on average (0.5%).", "notes": ["In HSE06's charge +4 the passivant has left the vacancy's neighbours, and bonds only to O199 and O83. That charge's energies and levels are those of the open vacancy with the passivant beside it.", "In HSE06's charge +3 the passivant has left the vacancy's neighbours, and bonds only to O199 and O83. That charge's energies and levels are those of the open vacancy with the passivant beside it.", "The lone interstitial: In HSE06's charge +1 it brings the new bond O94–H262. In HSE06's charge −1 it brings the new bonds Hf30–H262, Zr34–H262 and Hf40–O55.", "Bare: In r²SCAN charge +2 lies 1.63 eV lower, by its relaxation alone, once the defect has moved to a site nearby, which isn't counted here.", "With the passivant: In r²SCAN charge +4 lies 1.75 eV lower, by its relaxation alone, once the defect has moved to a site nearby, which isn't counted here.", "With the passivant: In charge +4 it lies 1.8 Å into the orthorhombic Hf₀.₅Zr₀.₅O₂ from interface 1, orthorhombic Hf₀.₅Zr₀.₅O₂(100) under amorphous SiO₂.", "With the passivant: In charge +3 it lies 1.8 Å into the orthorhombic Hf₀.₅Zr₀.₅O₂ from interface 1, orthorhombic Hf₀.₅Zr₀.₅O₂(100) under amorphous SiO₂.", "The interstitial H that some binding energies count from isn't at the named place in every charge. In HSE06 its charge +1 lies 4.1 Å into the orthorhombic Hf₀.₅Zr₀.₅O₂."], "conventions": "Edges, levels and orbitals count from each functional's own valence edge of orthorhombic Hf₀.₅Zr₀.₅O₂, where that layer comes nearest to the bare defect, though a lone interstitial inside that layer counts from the edge at its own place. A built-in field makes that edge vary with depth, which moves any energy that changes the charge. A binding energy is what it takes to remove the passivant, and a reaction energy is negative where passivation gives energy off. An energy at an edge or at mid-gap has the Fermi level there in orthorhombic Hf₀.₅Zr₀.₅O₂, and each defect in its lowest held charge. Atoms keep their numbers in the clean stack, added ones follow those, and z runs across the layers. Each near atom is at its periodic image nearest the defect, so a bond may cross the cell's edge. An IAO charge is an atom's charge in our DFT code's intrinsic atomic orbitals.", "band_edges_eV": {"HSE06": {"orthorhombic Hf₀.₅Zr₀.₅O₂": {"valence": 0.0, "conduction": 5.57}, "amorphous SiO₂": {"valence": -0.61, "conduction": 6.86}}, "HISS": {"orthorhombic Hf₀.₅Zr₀.₅O₂": {"valence": 0.0, "conduction": 6.44}, "amorphous SiO₂": {"valence": -0.66, "conduction": 7.89}}, "TASK": {"orthorhombic Hf₀.₅Zr₀.₅O₂": {"valence": 0.0, "conduction": 5.2}, "amorphous SiO₂": {"valence": -0.61, "conduction": 7.89}}, "r²SCAN": {"orthorhombic Hf₀.₅Zr₀.₅O₂": {"valence": 0.0, "conduction": 4.45}, "amorphous SiO₂": {"valence": -0.52, "conduction": 5.84}}, "G₀W₀ from HSE06, in the bulk crystal, on HSE06's scale, with no like correction to the defect's levels": {"known_error": "G₀W₀'s edges aren't shown to be better than the hybrids'. It has no vertex terms or vibrations, its gap of Si is 1.41 eV, or 26% over the 1.12 measured at room temperature, and a start from r²SCAN made seven crystals' gaps 6 to 15% narrower.", "orthorhombic Hf₀.₅Zr₀.₅O₂": {"valence": -0.77, "conduction": 5.62}}}, "binding_energy_eV": {"against 2 free H atoms": {"with both in charge +2": {"HSE06": 4.42, "HISS": 4.39, "r²SCAN": 4.52}, "with both in charge +1": {"HSE06": 3.67, "HISS": 3.71, "r²SCAN": 3.83}, "with both in charge 0": {"HSE06": 5.45, "HISS": 5.6, "r²SCAN": 5.73}, "with both in charge −1": {"HSE06": 5.41, "HISS": 5.62, "r²SCAN": 5.65}, "with both in charge −2": {"HSE06": 5.33, "HISS": 5.53, "r²SCAN": 5.47}, "at the valence edge": {"HSE06": 10.11, "HISS": 11.25, "r²SCAN": 8.57}, "at mid-gap": {"HSE06": 4.55, "HISS": 4.81, "r²SCAN": 4.52}, "at the conduction edge": {"HSE06": 5.33, "HISS": 5.53, "r²SCAN": 5.52}}, "against 2 separate atoms of interstitial H, as found at one place 6.2 Å into the orthorhombic Hf₀.₅Zr₀.₅O₂": {"at the valence edge, where HSE06 gives that the charge +1": {"HSE06": 0.03, "r²SCAN": 0.03}, "at mid-gap, where HSE06 gives that the charge +1": {"HSE06": 0.03, "r²SCAN": 0.43}, "at the conduction edge, where HSE06 gives that the charge −1": {"HSE06": -0.3, "r²SCAN": 0.29}}}, "reaction_energy_at_mid-gap_eV": {"exchanging atoms with H₂ molecules": {"r²SCAN": 0.14}}, "effect on the gap of orthorhombic Hf₀.₅Zr₀.₅O₂": {"bare, it has a deep level in the gap; with the passivant, it has a deep level in the gap, but in charge +4 the passivant has left the vacancy": ["HSE06", "HISS", "TASK", "r²SCAN"]}, "lowest_held_charges_as_the_Fermi_level_rises_through_that_gap": {"bare": {"HSE06": ["+2", "+1", "0", "−1", "−2"], "HISS": ["+2", "+1", "0", "−1", "−2"], "TASK": ["+2", "+1", "0", "−1", "−2"], "r²SCAN": ["+2", "+1", "0", "−1", "−2"]}, "passivated": {"HSE06": ["+4", "+2", "0", "−1", "−2"], "HISS": ["+4", "+2", "0", "−1", "−2"], "TASK": ["+4", "+2", "0", "−1", "−2"], "r²SCAN": ["+4", "+2", "0", "−1"]}}, "charge_transition_levels_eV": {"bare": {"+2/+1": {"HSE06": 4.06, "HISS": 4.75, "TASK": 3.5, "r²SCAN": 3.28}, "+1/0": {"HSE06": 4.14, "HISS": 4.85, "TASK": 3.7, "r²SCAN": 3.41}, "0/−1": {"HSE06": 5.08, "HISS": 5.81, "TASK": 4.64, "r²SCAN": 4.24}, "−1/−2": {"HSE06": 5.17, "HISS": 6.08, "TASK": 4.73, "r²SCAN": 4.32}}, "passivated": {"+4/+3, which are never the lowest together in HSE06": {"HSE06": 3.47, "HISS": 4.08, "TASK": 3.05, "r²SCAN": 2.68}, "+4/+2": {"HSE06": 2.85, "HISS": 3.43, "TASK": 2.16, "r²SCAN": 2.02}, "+3/+2, which are never the lowest together in HSE06": {"HSE06": 2.23, "HISS": 2.78, "TASK": 1.26, "r²SCAN": 1.36}, "+2/+1, which are never the lowest together in HSE06": {"HSE06": 4.8, "HISS": 5.43, "TASK": 4.51, "r²SCAN": 3.98}, "+2/0": {"HSE06": 3.58, "HISS": 4.2, "TASK": 2.99, "r²SCAN": 2.74}, "+1/0, which are never the lowest together in HSE06": {"HSE06": 2.36, "HISS": 2.96, "TASK": 1.47, "r²SCAN": 1.51}, "0/−1": {"HSE06": 5.12, "HISS": 5.79, "TASK": 4.8, "r²SCAN": 4.31}, "−1/−2": {"HSE06": 5.26, "HISS": 6.17, "TASK": 4.81, "r²SCAN": 4.49}}}, "agreement_of_the_functionals": {"spread_of_the_binding_energy_at_mid-gap": "0.29 eV, or 6% of HSE06's binding energy", "all_give_the_reaction_with_the_elements_one_sign": false}, "bare_at_mid-gap_in_HSE06": [{"charge": "+2", "net_spin_moment_mu_B": 0, "atoms": [{"atom": "Zr31", "bonds_angstrom": {"O51": 2.052, "O101": 2.064, "O67": 2.082, "O81": 2.121, "O79": 2.193, "O117": 2.195, "O130": 2.447}, "iao_charge": 1.6, "iao_charge_in_the_clean_stack": 1.62}, {"atom": "Hf37", "bonds_angstrom": {"O83": 2.05, "O107": 2.081, "O66": 2.089, "O80": 2.094, "O118": 2.124, "O121": 2.209}, "iao_charge": 1.54, "iao_charge_in_the_clean_stack": 1.55}, {"atom": "Zr42", "bonds_angstrom": {"O243": 1.911, "O132": 2.127, "O106": 2.161, "O130": 2.205, "O118": 2.259, "O197": 2.29, "O199": 2.352}, "iao_charge": 1.65, "iao_charge_in_the_clean_stack": 1.64}, {"atom": "Hf46", "bonds_angstrom": {"O243": 1.948, "O117": 2.016, "O225": 2.073, "O121": 2.075, "O233": 2.076, "O103": 2.32}, "iao_charge": 1.55, "iao_charge_in_the_clean_stack": 1.56}], "distances_across_the_defect_angstrom": {"Hf37–Hf46": 3.65, "Zr42–Hf46": 3.76, "Zr31–Hf46": 3.88, "Hf37–Zr42": 3.9, "Zr31–Hf37": 4.18, "Zr31–Zr42": 4.22}, "new_bonds_angstrom": {"Zr31–O130": 2.45, "Zr42–O199": 2.35}, "largest_move_of_a_host_atom_angstrom": {"within 5 Å": 0.7, "beyond": 0.51}, "localised_orbitals": [{"eV": 5.0, "spin": "both", "filling": 0.0, "share_on_the_near_atoms": 0.71, "largest_shares": {"Hf37": 0.19, "Zr31": 0.13, "O51": 0.05, "O83": 0.05}}], "included_correction_for_periodic_images_eV": 0.05}], "passivated_in_HSE06": [{"charge": "+4", "net_spin_moment_mu_B": 0, "atoms": [{"atom": "H262", "bonds_angstrom": {"O199": 0.994}, "iao_charge": 0.41}, {"atom": "H263", "bonds_angstrom": {"O83": 0.966}, "iao_charge": 0.35}, {"atom": "Zr31", "bonds_angstrom": {"O67": 2.023, "O51": 2.035, "O101": 2.08, "O81": 2.093, "O79": 2.123, "O117": 2.156}, "iao_charge": 1.57, "iao_charge_in_the_clean_stack": 1.62}, {"atom": "Hf37", "bonds_angstrom": {"O107": 2.035, "O80": 2.06, "O66": 2.062, "O118": 2.081, "O83": 2.164, "O121": 2.179}, "iao_charge": 1.55, "iao_charge_in_the_clean_stack": 1.55}, {"atom": "Zr42", "bonds_angstrom": {"O243": 1.928, "O106": 2.096, "O132": 2.099, "O118": 2.146, "O130": 2.17, "O197": 2.22}, "iao_charge": 1.63, "iao_charge_in_the_clean_stack": 1.64}, {"atom": "Hf46", "bonds_angstrom": {"O243": 1.954, "O117": 2.018, "O225": 2.061, "O121": 2.068, "O233": 2.072, "O103": 2.413}, "iao_charge": 1.56, "iao_charge_in_the_clean_stack": 1.56}], "distances_across_the_defect_angstrom": {"Hf37–Hf46": 3.72, "Hf37–Zr42": 3.75, "Zr42–Hf46": 3.78, "Zr31–Hf46": 3.93, "Zr31–Hf37": 4.33, "Zr31–Zr42": 4.43}, "new_bonds_angstrom": {"O83–H263": 0.97, "O199–H262": 0.99}, "largest_move_of_a_host_atom_angstrom": {"within 5 Å": 0.48, "beyond": 0.15}, "localised_orbitals": [{"eV": 4.39, "spin": "both", "filling": 0.0, "share_on_the_near_atoms": 0.71, "largest_shares": {"Hf37": 0.19, "Zr31": 0.12, "H263": 0.06, "O243": 0.06}}], "included_correction_for_periodic_images_eV": 0.4, "near_atoms_angstrom": {"O118": [-0.49, 0.66, 0.15], "Zr42": [-0.32, -1.15, 1.29], "Hf37": [0.98, 1.41, -1.13], "O106": [-1.71, -1.61, -0.21], "O243": [1.57, -0.93, 1.61], "O80": [-0.26, 0.42, -2.44], "O121": [2.33, 1.44, 0.58], "O197": [-0.79, 0.52, 2.67], "Hf48": [-0.92, 2.33, 1.68], "O107": [0.46, 3.04, -0.03], "O130": [0.23, -3.05, 0.39], "O97": [-3.22, 1.23, -0.47], "H263": [3.27, 0.2, -1.38], "Hf46": [3.36, -0.24, 1.2], "O83": [2.9, 0.87, -1.96], "O132": [-1.78, -1.68, 2.7], "O51": [1.82, -1.25, -3.2], "O66": [0.87, 2.7, -2.73], "O117": [3.6, -1.58, -0.29], "Zr31": [2.49, -2.59, -1.83], "O250": [-3.37, 0.27, 2.47], "O128": [-2.12, 3.6, 0.59], "O81": [0.68, -3.58, -2.21], "O199": [0.34, -3.56, 3.05], "O145": [-2.26, 2.71, 3.11], "Zr44": [-4.61, 0.84, 1.02], "O101": [2.79, -4.0, -0.33], "O225": [4.05, -1.74, 2.44], "H262": [0.91, -3.22, 3.78], "O103": [5.05, 0.48, -0.35], "O233": [4.86, 0.79, 2.18], "O79": [4.26, -1.92, -2.78], "O67": [3.08, -4.19, -2.92], "O242": [-4.88, 2.63, 2.77]}}, {"charge": "+3", "net_spin_moment_mu_B": 1, "atoms": [{"atom": "H262", "bonds_angstrom": {"O199": 0.989}, "iao_charge": 0.41}, {"atom": "H263", "bonds_angstrom": {"O83": 0.965}, "iao_charge": 0.34}, {"atom": "Zr31", "bonds_angstrom": {"O51": 2.055, "O81": 2.099, "O101": 2.103, "O67": 2.11, "O79": 2.133, "O117": 2.169}, "iao_charge": 1.49, "iao_charge_in_the_clean_stack": 1.62}, {"atom": "Hf37", "bonds_angstrom": {"O80": 2.064, "O107": 2.081, "O118": 2.089, "O66": 2.128, "O83": 2.183, "O121": 2.194}, "iao_charge": 1.39, "iao_charge_in_the_clean_stack": 1.55}, {"atom": "Zr42", "bonds_angstrom": {"O243": 1.939, "O132": 2.126, "O106": 2.132, "O118": 2.143, "O130": 2.162, "O197": 2.24}, "iao_charge": 1.55, "iao_charge_in_the_clean_stack": 1.64}, {"atom": "Hf46", "bonds_angstrom": {"O243": 1.94, "O117": 2.016, "O121": 2.058, "O225": 2.087, "O233": 2.089, "O103": 2.53}, "iao_charge": 1.51, "iao_charge_in_the_clean_stack": 1.56}], "distances_across_the_defect_angstrom": {"Hf37–Zr42": 3.59, "Zr42–Hf46": 3.62, "Hf37–Hf46": 3.64, "Zr31–Hf46": 3.8, "Zr31–Hf37": 4.1, "Zr31–Zr42": 4.23}, "new_bonds_angstrom": {"O83–H263": 0.97, "O199–H262": 0.99}, "largest_move_of_a_host_atom_angstrom": {"within 5 Å": 0.21, "beyond": 0.1}, "hirshfeld_spins": {"Hf37": 0.26, "Zr31": 0.2, "Zr42": 0.13, "Hf46": 0.08}, "hyperfine_couplings_MHz": [{"atom": "Hf37", "isotope": "Hf-177", "isotropic": 95.1, "principal_values": [84.2, 86.3, 114.8]}, {"atom": "Zr31", "isotope": "Zr-91", "isotropic": -69.6, "principal_values": [-88.3, -61.6, -59.0]}, {"atom": "O117", "isotope": "O-17", "isotropic": -14.5, "principal_values": [-20.8, -11.4, -11.2]}, {"atom": "Zr42", "isotope": "Zr-91", "isotropic": -6.4, "principal_values": [-13.5, -3.8, -1.8]}], "localised_orbitals": [{"eV": 2.62, "spin": "up", "filling": 1.0, "share_on_the_near_atoms": 0.76, "largest_shares": {"Hf37": 0.2, "Zr31": 0.15, "H263": 0.08, "Zr42": 0.08}}, {"eV": 4.46, "spin": "down", "filling": 0.0, "share_on_the_near_atoms": 0.71, "largest_shares": {"Hf37": 0.16, "Zr31": 0.14, "Zr42": 0.1, "H263": 0.07}}], "included_correction_for_periodic_images_eV": 0.24}, {"charge": "+2", "net_spin_moment_mu_B": 0, "atoms": [{"atom": "H262", "bonds_angstrom": {"O128": 0.978, "Hf39": 2.349}, "bond_angles_degrees": [78.3], "iao_charge": 0.35}, {"atom": "H263", "bonds_angstrom": {"Hf37": 2.083, "Zr31": 2.173}, "bond_angles_degrees": [135.5], "iao_charge": -0.35}, {"atom": "Zr31", "bonds_angstrom": {"O51": 2.074, "O101": 2.104, "O79": 2.124, "O81": 2.124, "O67": 2.158, "H263": 2.173, "O117": 2.173}, "iao_charge": 1.58, "iao_charge_in_the_clean_stack": 1.62}, {"atom": "Hf37", "bonds_angstrom": {"O83": 2.063, "O80": 2.078, "H263": 2.083, "O107": 2.14, "O66": 2.191, "O121": 2.193, "O118": 2.206}, "iao_charge": 1.49, "iao_charge_in_the_clean_stack": 1.55}, {"atom": "Zr42", "bonds_angstrom": {"O243": 1.924, "O132": 2.128, "O130": 2.133, "O118": 2.137, "O106": 2.169, "O197": 2.332}, "iao_charge": 1.63, "iao_charge_in_the_clean_stack": 1.64}, {"atom": "Hf46", "bonds_angstrom": {"O243": 1.953, "O117": 2.007, "O121": 2.057, "O233": 2.085, "O225": 2.09, "O103": 2.416}, "iao_charge": 1.56, "iao_charge_in_the_clean_stack": 1.56}], "distances_across_the_defect_angstrom": {"Hf37–Hf46": 3.58, "Zr42–Hf46": 3.66, "Hf37–Zr42": 3.66, "Zr31–Hf46": 3.73, "Zr31–Hf37": 3.94, "Zr31–Zr42": 4.12}, "new_bonds_angstrom": {"Zr31–H263": 2.17, "Hf37–H263": 2.08, "Hf39–H262": 2.35, "O128–H262": 0.98}, "largest_move_of_a_host_atom_angstrom": {"within 5 Å": 0.3, "beyond": 0.13}, "included_correction_for_periodic_images_eV": 0.05}, {"charge": "+1", "net_spin_moment_mu_B": 1, "atoms": [{"atom": "H262", "bonds_angstrom": {"O128": 0.977, "Hf39": 2.369}, "bond_angles_degrees": [78.4], "iao_charge": 0.36}, {"atom": "H263", "bonds_angstrom": {"Hf37": 2.02, "Zr31": 2.08}, "bond_angles_degrees": [138.3], "iao_charge": -0.31}, {"atom": "Zr31", "bonds_angstrom": {"H263": 2.08, "O51": 2.135, "O101": 2.145, "O81": 2.169, "O117": 2.303, "O67": 2.35, "O79": 2.418, "O130": 2.482}, "iao_charge": 1.28, "iao_charge_in_the_clean_stack": 1.62}, {"atom": "Hf37", "bonds_angstrom": {"H263": 2.02, "O83": 2.07, "O80": 2.084, "O107": 2.135, "O66": 2.195, "O121": 2.195, "O118": 2.209}, "iao_charge": 1.48, "iao_charge_in_the_clean_stack": 1.55}, {"atom": "Zr42", "bonds_angstrom": {"O243": 1.918, "O132": 2.132, "O118": 2.14, "O130": 2.163, "O106": 2.184, "O197": 2.377, "O199": 2.731}, "iao_charge": 1.64, "iao_charge_in_the_clean_stack": 1.64}, {"atom": "Hf46", "bonds_angstrom": {"O243": 1.955, "O117": 1.998, "O121": 2.07, "O225": 2.096, "O233": 2.098, "O103": 2.407}, "iao_charge": 1.54, "iao_charge_in_the_clean_stack": 1.56}], "distances_across_the_defect_angstrom": {"Hf37–Hf46": 3.55, "Zr42–Hf46": 3.63, "Zr31–Hf46": 3.68, "Hf37–Zr42": 3.68, "Zr31–Hf37": 3.83, "Zr31–Zr42": 3.87}, "new_bonds_angstrom": {"Zr31–O130": 2.48, "Zr31–H263": 2.08, "Hf37–H263": 2.02, "Hf39–H262": 2.37, "Zr42–O199": 2.73, "O128–H262": 0.98}, "largest_move_of_a_host_atom_angstrom": {"within 5 Å": 0.42, "beyond": 0.15}, "hirshfeld_spins": {"Zr31": 0.58}, "hyperfine_couplings_MHz": [{"atom": "Zr31", "isotope": "Zr-91", "isotropic": 83.7, "principal_values": [46.2, 97.7, 107.3]}, {"atom": "H263", "isotope": "H-1", "isotropic": -17.6, "principal_values": [-27.2, -17.7, -7.8]}, {"atom": "Hf38", "isotope": "Hf-177", "isotropic": -10.1, "principal_values": [-12.3, -11.5, -6.5]}, {"atom": "O130", "isotope": "O-17", "isotropic": -1.9, "principal_values": [-7.1, 0.2, 1.2]}], "localised_orbitals": [{"eV": 4.08, "spin": "up", "filling": 1.0, "share_on_the_near_atoms": 0.71, "largest_shares": {"Zr31": 0.48, "H263": 0.08}}], "included_correction_for_periodic_images_eV": 0.01}, {"charge": "0", "net_spin_moment_mu_B": 0, "atoms": [{"atom": "H262", "bonds_angstrom": {"Zr44": 1.888, "Hf48": 1.905}, "bond_angles_degrees": [176.6]}, {"atom": "H263", "bonds_angstrom": {"Hf37": 2.091, "Zr31": 2.156}, "bond_angles_degrees": [135.5], "iao_charge": -0.35}, {"atom": "Zr31", "bonds_angstrom": {"O51": 2.091, "O101": 2.096, "O81": 2.119, "O79": 2.131, "H263": 2.156, "O67": 2.157, "O117": 2.165}, "iao_charge": 1.57, "iao_charge_in_the_clean_stack": 1.62}, {"atom": "Hf37", "bonds_angstrom": {"O83": 2.068, "H263": 2.091, "O80": 2.104, "O107": 2.117, "O66": 2.173, "O118": 2.178, "O121": 2.184}, "iao_charge": 1.48, "iao_charge_in_the_clean_stack": 1.55}, {"atom": "Zr42", "bonds_angstrom": {"O243": 1.927, "O132": 2.134, "O106": 2.154, "O130": 2.156, "O118": 2.158, "O197": 2.255}, "iao_charge": 1.62, "iao_charge_in_the_clean_stack": 1.64}, {"atom": "Hf46", "bonds_angstrom": {"O243": 1.969, "O117": 2.0, "O121": 2.045, "O233": 2.081, "O225": 2.099, "O103": 2.388}, "iao_charge": 1.56, "iao_charge_in_the_clean_stack": 1.56}], "distances_across_the_defect_angstrom": {"Hf37–Hf46": 3.59, "Hf37–Zr42": 3.62, "Zr42–Hf46": 3.68, "Zr31–Hf46": 3.73, "Zr31–Hf37": 3.93, "Zr31–Zr42": 4.12}, "new_bonds_angstrom": {"Zr31–H263": 2.16, "Hf37–H263": 2.09, "Zr44–H262": 1.89, "Hf48–H262": 1.91, "Hf49–O250": 2.39}, "largest_move_of_a_host_atom_angstrom": {"within 5 Å": 0.45, "beyond": 0.19}, "localised_orbitals": [{"eV": 0.8, "spin": "both", "filling": 1.0, "share_on_the_near_atoms": 0.83, "largest_shares": {"H262": 0.38, "O97": 0.12, "O145": 0.1, "O250": 0.08}}, {"eV": 5.86, "spin": "both", "filling": 0.0, "share_on_the_near_atoms": 0.35, "largest_shares": {"Zr31": 0.2, "Zr22": 0.06, "Zr44": 0.03, "Zr45": 0.03}}], "included_correction_for_periodic_images_eV": 0.0}, {"charge": "−1", "net_spin_moment_mu_B": 1, "atoms": [{"atom": "H262", "bonds_angstrom": {"Zr44": 1.894, "Hf48": 1.906}, "bond_angles_degrees": [176.1]}, {"atom": "H263", "bonds_angstrom": {"Hf37": 2.027, "Zr31": 2.069}, "bond_angles_degrees": [138.2], "iao_charge": -0.32}, {"atom": "Zr31", "bonds_angstrom": {"H263": 2.069, "O101": 2.139, "O51": 2.148, "O81": 2.162, "O117": 2.287, "O67": 2.337, "O79": 2.405, "O130": 2.616}, "iao_charge": 1.27, "iao_charge_in_the_clean_stack": 1.62}, {"atom": "Hf37", "bonds_angstrom": {"H263": 2.027, "O83": 2.068, "O107": 2.113, "O80": 2.114, "O66": 2.171, "O121": 2.184, "O118": 2.185}, "iao_charge": 1.47, "iao_charge_in_the_clean_stack": 1.55}, {"atom": "Zr42", "bonds_angstrom": {"O243": 1.925, "O118": 2.139, "O132": 2.139, "O106": 2.155, "O130": 2.185, "O197": 2.262}, "iao_charge": 1.62, "iao_charge_in_the_clean_stack": 1.64}, {"atom": "Hf46", "bonds_angstrom": {"O243": 1.97, "O117": 1.988, "O121": 2.059, "O233": 2.09, "O225": 2.104, "O103": 2.388}, "iao_charge": 1.54, "iao_charge_in_the_clean_stack": 1.56}], "distances_across_the_defect_angstrom": {"Hf37–Hf46": 3.58, "Hf37–Zr42": 3.61, "Zr42–Hf46": 3.65, "Zr31–Hf46": 3.67, "Zr31–Hf37": 3.83, "Zr31–Zr42": 3.87}, "new_bonds_angstrom": {"Zr31–O130": 2.62, "Zr31–H263": 2.07, "Hf37–H263": 2.03, "Zr44–H262": 1.89, "Hf48–H262": 1.91, "Hf49–O250": 2.42}, "largest_move_of_a_host_atom_angstrom": {"within 5 Å": 0.43, "beyond": 0.18}, "hirshfeld_spins": {"Zr31": 0.59}, "hyperfine_couplings_MHz": [{"atom": "Zr31", "isotope": "Zr-91", "isotropic": 88.7, "principal_values": [51.0, 99.9, 115.2]}, {"atom": "H263", "isotope": "H-1", "isotropic": -19.9, "principal_values": [-30.5, -19.6, -9.6]}, {"atom": "Hf38", "isotope": "Hf-177", "isotropic": -7.5, "principal_values": [-9.2, -8.6, -4.6]}, {"atom": "Zr22", "isotope": "Zr-91", "isotropic": 4.8, "principal_values": [3.6, 4.7, 6.0]}], "localised_orbitals": [{"eV": 0.94, "spin": "up", "filling": 1.0, "share_on_the_near_atoms": 0.83, "largest_shares": {"H262": 0.38, "O97": 0.12, "O145": 0.09, "O250": 0.08}}, {"eV": 0.94, "spin": "down", "filling": 1.0, "share_on_the_near_atoms": 0.83, "largest_shares": {"H262": 0.38, "O97": 0.12, "O145": 0.09, "O250": 0.08}}, {"eV": 4.41, "spin": "up", "filling": 1.0, "share_on_the_near_atoms": 0.71, "largest_shares": {"Zr31": 0.49, "H263": 0.09}}], "included_correction_for_periodic_images_eV": 0.01}, {"charge": "−2", "net_spin_moment_mu_B": 0, "atoms": [{"atom": "H262", "bonds_angstrom": {"Zr44": 1.907, "Hf48": 1.917}, "bond_angles_degrees": [174.1]}, {"atom": "H263", "bonds_angstrom": {"Zr31": 1.888, "Hf38": 2.178}, "bond_angles_degrees": [105.6], "iao_charge": -0.23}, {"atom": "Zr31", "bonds_angstrom": {"H263": 1.888, "O51": 2.13, "O101": 2.142, "O81": 2.151, "O117": 2.269, "O130": 2.466, "O67": 2.657, "O79": 2.741}, "iao_charge": 1.18, "iao_charge_in_the_clean_stack": 1.62}, {"atom": "Hf37", "bonds_angstrom": {"O83": 2.072, "O107": 2.139, "O80": 2.143, "O121": 2.163, "O118": 2.166, "O66": 2.239}, "iao_charge": 1.36, "iao_charge_in_the_clean_stack": 1.55}, {"atom": "Zr42", "bonds_angstrom": {"O243": 1.94, "O118": 2.122, "O130": 2.176, "O132": 2.208, "O106": 2.223, "O197": 2.266}, "iao_charge": 1.49, "iao_charge_in_the_clean_stack": 1.64}, {"atom": "Hf46", "bonds_angstrom": {"O243": 1.951, "O117": 1.996, "O121": 2.046, "O225": 2.139, "O233": 2.152, "O103": 2.537}, "iao_charge": 1.4, "iao_charge_in_the_clean_stack": 1.56}], "distances_across_the_defect_angstrom": {"Zr42–Hf46": 3.43, "Hf37–Hf46": 3.44, "Zr31–Hf46": 3.45, "Hf37–Zr42": 3.47, "Zr31–Zr42": 3.51, "Zr31–Hf37": 3.61}, "new_bonds_angstrom": {"Zr31–O130": 2.47, "Zr31–H263": 1.89, "Hf38–H263": 2.18, "Zr44–H262": 1.91, "Hf48–H262": 1.92, "Hf49–O250": 2.39}, "largest_move_of_a_host_atom_angstrom": {"within 5 Å": 0.49, "beyond": 0.14}, "localised_orbitals": [{"eV": 0.88, "spin": "both", "filling": 1.0, "share_on_the_near_atoms": 0.81, "largest_shares": {"H263": 0.34, "O130": 0.11, "O106": 0.09, "O81": 0.06}}, {"eV": 1.2, "spin": "both", "filling": 1.0, "share_on_the_near_atoms": 0.82, "largest_shares": {"H262": 0.38, "O97": 0.12, "O145": 0.09, "O250": 0.08}}, {"eV": 3.72, "spin": "both", "filling": 1.0, "share_on_the_near_atoms": 0.83, "largest_shares": {"Zr31": 0.24, "Hf37": 0.15, "H263": 0.12, "Hf46": 0.09}}], "included_correction_for_periodic_images_eV": 0.06}], "hydrogen's_vibrations_in_r²SCAN": {"charge": "+4", "stretches_with_only_that_bond's_atoms_moving_per_cm": [{"bond": "O83–H263", "length_angstrom": 0.97, "with_H": {"harmonic": 3623, "anharmonic_fundamental": 3406}, "with_D": {"harmonic": 2638, "anharmonic_fundamental": 2523}}], "harmonic_modes_of_its_H_with_all_other_atoms_held_per_cm": [713, 857, 979, 1078, 2936, 3520], "their_zero_point_energy_eV": {"H": 0.625, "D": 0.442}}, "higher_forms_with_the_passivant": {"charge +4": {"HSE06": [{"eV_higher": 0.23, "net_spin_moment_mu_B": 0, "new_bonds_angstrom": {"Zr31–O130": 2.45, "Zr42–O199": 2.31, "Hf49–O106": 2.57, "O83–H263": 0.97, "O243–H262": 0.97}, "broken_bonds_angstrom": {"Hf48–O118": 3.2}}], "r²SCAN": [{"eV_higher": 0.19, "net_spin_moment_mu_B": 0, "new_bonds_angstrom": {"Zr31–O130": 2.39, "Zr42–O199": 2.31, "O83–H263": 0.97, "O243–H262": 0.98}}, {"eV_higher": 0.67, "net_spin_moment_mu_B": 0, "new_bonds_angstrom": {"Zr31–O130": 2.39, "Zr42–O199": 2.27, "O83–H262": 0.97, "O121–H263": 0.98}}, {"eV_higher": 0.71, "net_spin_moment_mu_B": 0, "new_bonds_angstrom": {"Zr31–O130": 2.39, "Zr42–O199": 2.32, "O51–H263": 0.99, "O121–H262": 0.98}, "broken_bonds_angstrom": {"Hf48–O118": 3.3}}, {"eV_higher": 1.1, "net_spin_moment_mu_B": 0, "new_bonds_angstrom": {"Hf37–H262": 2.45, "Zr42–O199": 2.38, "Hf49–O106": 2.53, "O51–H262": 1.0, "O81–H263": 0.97}, "broken_bonds_angstrom": {"Hf48–O118": 3.41}}]}, "charge +3": {"r²SCAN": [{"eV_higher": 0.21, "net_spin_moment_mu_B": 1, "new_bonds_angstrom": {"O121–H263": 0.98, "O199–H262": 0.99}}, {"eV_higher": 0.34, "net_spin_moment_mu_B": 1, "new_bonds_angstrom": {"Zr31–O130": 2.37, "Zr42–O199": 2.42, "O83–H263": 0.97, "O243–H262": 0.97}}, {"eV_higher": 0.56, "net_spin_moment_mu_B": 1, "new_bonds_angstrom": {"Zr31–O130": 2.36, "Zr42–O199": 2.48, "O121–H263": 0.97, "O243–H262": 0.97}}, {"eV_higher": 0.94, "net_spin_moment_mu_B": 1, "new_bonds_angstrom": {"Zr31–O130": 2.35, "Zr42–O199": 2.33, "O83–H263": 0.98, "O121–H262": 0.98}}, {"eV_higher": 1.06, "net_spin_moment_mu_B": 1, "new_bonds_angstrom": {"Zr31–O130": 2.32, "Zr42–O199": 2.34, "O51–H263": 0.97, "O83–H262": 0.97}}, {"eV_higher": 1.35, "net_spin_moment_mu_B": 1, "new_bonds_angstrom": {"Hf37–H262": 2.48, "O51–H262": 0.99, "O81–H263": 0.97}}]}, "charge +2": {"HSE06": [{"eV_higher": 0.06, "net_spin_moment_mu_B": 0, "new_bonds_angstrom": {"Zr31–H263": 2.17, "Zr33–H262": 2.29, "Hf37–H263": 2.07, "Zr42–O199": 2.14, "Zr42–H262": 2.41, "O118–H262": 0.97}, "broken_bonds_angstrom": {"Zr42–O118": 3.25}}], "r²SCAN": [{"eV_higher": 0.07, "net_spin_moment_mu_B": 0, "new_bonds_angstrom": {"Zr31–H263": 2.16, "Zr33–H262": 2.29, "Hf37–H263": 2.06, "Zr42–O199": 2.14, "Zr42–H262": 2.41, "O118–H262": 0.97}, "broken_bonds_angstrom": {"Zr42–O118": 3.25}}, {"eV_higher": 0.21, "net_spin_moment_mu_B": 0, "new_bonds_angstrom": {"Zr31–O130": 2.41, "Zr31–H262": 2.05, "Hf37–H262": 2.02, "Zr42–O199": 2.47, "O51–H263": 0.98}}, {"eV_higher": 0.24, "net_spin_moment_mu_B": 0, "new_bonds_angstrom": {"Zr31–O130": 2.73, "Zr31–H263": 2.09, "Hf37–H263": 2.04, "Zr42–O199": 2.26, "O118–H262": 0.99}, "broken_bonds_angstrom": {"Zr33–O118": 3.03}}, {"eV_higher": 0.35, "net_spin_moment_mu_B": 0, "new_bonds_angstrom": {"Zr31–O130": 2.56, "Zr31–H263": 2.15, "Zr33–H262": 2.29, "Hf37–H263": 2.02, "Zr42–O199": 2.28, "O118–H262": 0.98}, "broken_bonds_angstrom": {"Zr33–O118": 2.87}}, {"eV_higher": 0.46, "net_spin_moment_mu_B": 0, "new_bonds_angstrom": {"Zr31–H263": 2.14, "Zr33–H262": 2.41, "Hf37–H263": 2.05, "Zr42–O199": 2.15, "Hf49–O106": 2.41, "Hf49–O250": 2.49, "O106–H262": 0.97}, "broken_bonds_angstrom": {"Hf38–O106": 2.86, "Zr42–O118": 3.15}}, {"eV_higher": 0.5, "net_spin_moment_mu_B": 0, "new_bonds_angstrom": {"Zr31–H263": 2.23, "Hf37–H263": 2.08, "Zr42–H263": 2.46, "O97–H262": 0.99}}, {"eV_higher": 1.59, "net_spin_moment_mu_B": 0, "new_bonds_angstrom": {"O83–H263": 1.0, "O199–H262": 0.99}}, {"eV_higher": 1.91, "net_spin_moment_mu_B": 0, "new_bonds_angstrom": {"O121–H263": 0.97, "O199–H262": 0.99}}, {"eV_higher": 2.56, "net_spin_moment_mu_B": 0, "new_bonds_angstrom": {"O121–H263": 0.97, "O243–H262": 0.97}}, {"eV_higher": 2.72, "net_spin_moment_mu_B": 0, "new_bonds_angstrom": {"O83–H263": 0.97, "O130–H262": 0.98}}, {"eV_higher": 3.37, "net_spin_moment_mu_B": 0, "new_bonds_angstrom": {"Zr35–H262": 2.46, "O121–H262": 0.97, "O130–H263": 0.98}}]}, "charge +1": {"HSE06": [{"eV_higher": 0.05, "net_spin_moment_mu_B": 1, "new_bonds_angstrom": {"Zr31–H262": 2.07, "Hf37–H262": 2.03, "O81–H263": 0.97}}], "r²SCAN": [{"eV_higher": 0.08, "net_spin_moment_mu_B": 1, "new_bonds_angstrom": {"Zr31–H262": 2.07, "Hf37–H262": 2.02, "O81–H263": 0.97}}, {"eV_higher": 0.21, "net_spin_moment_mu_B": 1, "new_bonds_angstrom": {"Zr31–O130": 2.43, "Zr31–H263": 2.09, "Hf37–H262": 2.45, "Hf37–H263": 2.02, "Zr42–O199": 2.62, "O51–H262": 0.98}}, {"eV_higher": 0.31, "net_spin_moment_mu_B": 1, "new_bonds_angstrom": {"Zr31–O130": 2.41, "Zr31–H263": 2.09, "Zr33–H262": 2.3, "Hf37–H263": 2.01, "Zr42–O199": 2.3, "O118–H262": 0.98}, "broken_bonds_angstrom": {"Zr33–O118": 2.9}}, {"eV_higher": 0.43, "net_spin_moment_mu_B": 1, "new_bonds_angstrom": {"Zr31–O130": 2.44, "Zr31–H263": 2.07, "Zr35–H262": 2.44, "Hf37–H263": 2.01, "Zr42–O199": 2.74, "O121–H262": 0.97}}, {"eV_higher": 2.27, "net_spin_moment_mu_B": 1, "new_bonds_angstrom": {"Zr31–O130": 2.49, "Hf49–O106": 2.58, "O121–H263": 0.97, "O243–H262": 0.97}}]}, "charge 0": {"r²SCAN": [{"eV_higher": 2.73, "net_spin_moment_mu_B": 0, "new_bonds_angstrom": {"Zr31–H262": 2.0, "Hf37–H262": 1.97, "Hf46–H262": 2.24, "Hf49–O106": 2.4, "O81–H263": 0.97}}, {"eV_higher": 2.94, "net_spin_moment_mu_B": 0, "new_bonds_angstrom": {"Zr31–O130": 2.33, "Zr31–H263": 2.05, "Hf37–H262": 2.44, "Hf37–H263": 2.05, "Zr42–H263": 2.47, "Hf49–O106": 2.39, "O51–H262": 0.99}}, {"eV_higher": 3.1, "net_spin_moment_mu_B": 0, "new_bonds_angstrom": {"Zr31–O130": 2.33, "Zr31–H263": 2.1, "Zr33–H262": 2.33, "Hf37–H263": 2.02, "Zr42–O199": 2.31, "O118–H262": 0.98}, "broken_bonds_angstrom": {"Zr33–O118": 2.96}}, {"eV_higher": 4.42, "net_spin_moment_mu_B": 0, "new_bonds_angstrom": {"Zr31–O130": 2.42, "Hf49–O106": 2.38, "O121–H263": 0.97, "O243–H262": 0.97}}, {"eV_higher": 6.01, "net_spin_moment_mu_B": 0, "new_bonds_angstrom": {"Zr31–O130": 2.35, "Hf37–H263": 2.36, "Hf49–O106": 2.38, "O51–H263": 0.99, "O121–H262": 0.97}}]}, "charge −1": {"r²SCAN": [{"eV_higher": 2.28, "net_spin_moment_mu_B": 1, "new_bonds_angstrom": {"Zr31–O130": 2.29, "Zr31–H263": 2.04, "Hf37–H263": 2.01, "Zr42–O199": 2.31, "Hf46–H263": 2.28, "Hf47–O94": 2.37, "Hf48–O147": 2.18, "Hf49–O250": 2.46, "Hf50–O92": 2.79, "O118–H262": 0.97}, "broken_bonds_angstrom": {"Hf37–O107": 3.05, "Zr41–O241": 3.53, "Zr42–O197": 2.83, "Hf47–O147": 3.18, "Hf48–O118": 3.68, "Hf49–O115": 3.0}}, {"eV_higher": 3.22, "net_spin_moment_mu_B": 1, "new_bonds_angstrom": {"Zr31–O130": 2.33, "Zr31–H263": 2.08, "Zr33–H262": 2.3, "Hf37–H263": 2.02, "Zr42–O199": 2.3, "O118–H262": 0.98}, "broken_bonds_angstrom": {"Zr33–O118": 2.89}}]}, "charge −2": {"HSE06": [{"eV_higher": 0.2, "net_spin_moment_mu_B": 0, "new_bonds_angstrom": {"Zr31–O130": 2.42, "Zr31–H263": 2.01, "Hf37–H263": 2.04, "Zr42–H263": 2.42, "Zr44–H262": 1.9, "Hf48–H262": 1.91, "Hf49–O106": 2.58, "Hf49–O250": 2.41}, "broken_bonds_angstrom": {"Zr31–O79": 2.84}}], "r²SCAN": [{"eV_higher": 0.08, "net_spin_moment_mu_B": 0, "new_bonds_angstrom": {"Zr31–O130": 2.44, "Zr31–H263": 2.02, "Hf37–H263": 2.04, "Zr42–H263": 2.41, "Zr44–H262": 1.9, "Hf48–H262": 1.9, "Hf49–O106": 2.53, "Hf49–O250": 2.41}}, {"eV_higher": 0.15, "net_spin_moment_mu_B": 0, "new_bonds_angstrom": {"Zr31–H263": 2.0, "Hf37–H263": 1.98, "Zr44–H262": 1.9, "Hf46–H263": 2.38, "Hf48–H262": 1.9, "Hf49–O106": 2.53, "Hf49–O250": 2.4}}, {"eV_higher": 0.84, "net_spin_moment_mu_B": 0, "new_bonds_angstrom": {"Zr31–H263": 2.13, "Zr35–O121": 2.47, "Hf37–H263": 2.17, "Zr42–H262": 2.02, "Zr45–O126": 2.66, "Hf46–H262": 1.91, "Hf46–H263": 2.36, "Hf47–O243": 2.38, "Hf48–O147": 2.22, "Hf49–O106": 2.46, "Hf50–O92": 2.38}, "broken_bonds_angstrom": {"Hf46–O103": 2.97, "Hf47–O147": 3.26, "Hf48–O118": 3.24}}, {"eV_higher": 2.47, "net_spin_moment_mu_B": 0, "new_bonds_angstrom": {"Zr31–O130": 2.28, "Zr31–H263": 2.01, "Hf37–H263": 2.11, "Zr42–H263": 2.42, "Hf46–H263": 2.35, "Hf48–O147": 2.16, "Hf49–O106": 2.36, "O118–H262": 0.98}, "broken_bonds_angstrom": {"Hf37–O107": 2.99, "Zr41–O241": 3.37, "Hf47–O147": 3.17, "Hf48–O118": 3.45}}, {"eV_higher": 3.22, "net_spin_moment_mu_B": 2, "new_bonds_angstrom": {"Zr31–O130": 2.32, "Zr31–H263": 2.02, "Zr33–H262": 2.21, "Hf37–H263": 2.0, "Zr42–O199": 2.23, "Hf48–H262": 2.35, "Hf49–O106": 2.28, "O118–H262": 1.0}}]}}, "charges_tried_and_not_held_with_the_passivant": {"r²SCAN": {"−3": "an electron lay in the stack's own empty states, wholly or in part"}}, "run_times": ["r²SCAN relaxation in our DFT code, 35 runs (260 to 262 atoms): 114 to 2,185 s each on 16 vCPUs (AMD EPYC, AMD EPYC 9755, AMD EPYC 9R45, Intel Xeon, Intel Xeon 6975P-C).", "search of the defect's forms with the learned potential PET-MAD, 6 runs (260 to 262 atoms): 307 to 750 s each on 16 vCPUs (AMD EPYC, Intel Xeon).", "r²SCAN single point with a search for lower states in our DFT code, 11 runs (260 to 262 atoms): 239 to 2,389 s each on 16 vCPUs (AMD EPYC, AMD EPYC 9755, Intel Xeon, Intel Xeon 6975P-C).", "r²SCAN rough single points on the proposed forms in our DFT code, 19 runs (260 to 262 atoms): 76 to 801 s each on 16 vCPUs (AMD EPYC, AMD EPYC 9755, Intel Xeon, Intel Xeon 6975P-C).", "relaxations with a learned potential, and not DFT, 28 runs (260 to 262 atoms): 6 to 39 s each on one shared H100.", "HSE06 relaxation in our DFT code, 6 runs (260 to 262 atoms): 552 to 1,072 s each on 16 vCPUs (AMD EPYC, Intel Xeon).", "HSE06 single point with a search for lower states in our DFT code (261 atoms): 51 s on one H200.", "HSE06 relaxation in our DFT code, 16 runs (260 to 262 atoms): 22 to 54 s each on one H100.", "HSE06 single point with a search for lower states in our DFT code, 12 runs (260 to 262 atoms): 51 to 70 s each on one H100.", "HISS single point with a search for lower states in our DFT code, 12 runs (260 to 262 atoms): 66 to 132 s each on one H100.", "TASK single point with a search for lower states in our DFT code, 12 runs (260 to 262 atoms): 17 to 42 s each on one H100.", "TASK single point with a search for lower states in our DFT code (261 atoms): 261 s on 16 vCPUs (AMD EPYC).", "r²SCAN relaxation in our DFT code, 79 runs (261 to 262 atoms): 12 to 57 s each on one H100.", "r²SCAN single point with a search for lower states in our DFT code, 8 runs (262 atoms): 17 to 27 s each on one H100.", "HISS single point with a search for lower states in our DFT code (262 atoms): 1,835 s on 32 vCPUs (Intel Xeon).", "r²SCAN displacements of hydrogen in our DFT code (262 atoms): 1,161 s on 16 vCPUs (Intel Xeon 6975P-C).", "HSE06 relaxation in our DFT code, 3 runs (262 atoms): 1,800 to 3,422 s each on 32 vCPUs (Intel Xeon).", "HSE06 single point with a search for lower states in our DFT code, 3 runs (262 atoms): 1,405 to 2,190 s each on 32 vCPUs (Intel Xeon)."]}